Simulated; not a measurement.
{"formula": "In2Cr3F8", "space_group": "P-1", "property": "effective masses", "method": {"name": "r²SCAN+U+rVV10 without spin–orbit coupling or phonons, as the bare bands' conductivity masses, averaged over each edge's carriers at 300 K", "program": "The DFT code and BoltzTraP2 26.3.1"}, "notes": ["A carrier's mass is the harmonic mean over directions.", "The distance to the next band is the least at one k-point, among the states within 0.1 eV of the edge.", "Spin–orbit coupling on its heavy atoms can change the masses markedly.", "The moments are held in their order, which a real crystal may have lost at 300 K. Another order, even of nearly the same energy, can halve or double a heavy mass.", "Values are capped at 50 mₑ. A heavier mass is only rough, and the interpolation's noise can make it far too light.", "These masses can depend strongly on the U, and with the same U two codes differed by a quarter in one of our tests. Real carriers in such a crystal may hop as small polarons, which are left out.", "The remaining notes are on the crystal's structure and ground state.", "In our tests on five chlorides and bromides, the gap in r²SCAN with a U was up to 1.5 eV too narrow. We have tested no fluoride, whose gap may be several eV too narrow.", "r²SCAN+U+rVV10 can choose the wrong magnetic order, or give one to a crystal that really has none."], "caution": "Some of these results are doubtful; see the notes after them.", "structure": {"cell": {"a": 5.44, "b": 5.856, "c": 7.681, "alpha": 66.29, "beta": 84.86, "gamma": 77.6}, "sites": [["In", "2i", 0.0996, 0.678, 0.5995], ["Cr", "1a", 0, 0, 0], ["Cr", "2i", 0.4672, 0.2513, 0.0614], ["F", "2i", 0.203, 0.8902, 0.8048], ["F", "2i", 0.1727, 0.3642, 0.9003], ["F", "2i", 0.3339, 0.8628, 0.1306], ["F", "2i", 0.2896, 0.3027, 0.2722]], "relaxed_in": "r²SCAN+U+rVV10 (U = 1 eV on Cr)", "starting_structure": "a calculated one from the Alexandria database"}, "values": {"electron_mass_mₑ": 1.5, "electron_masses_by_direction_mₑ": {"at 5° from b": 0.77, "at 8° from the normal to the bc plane": 1.7, "at 7° from the normal to the ab plane": 10}, "electron_mass_within_layers_mₑ": 1.1, "electron_density_of_states_mass_mₑ": 3.3, "effective_density_of_conduction_states_at_300_K_per_cm3": 1.5e+20, "distance_to_the_next_conduction_band_of_its_spin_eV": 0.01, "hole_mass_mₑ": "over 50", "hole_masses_by_direction_mₑ": {"at 6° from the normal to the ac plane": "over 50", "at 36° from c": "over 50", "at 38° from the normal to the bc plane": "over 50"}, "hole_mass_within_layers_mₑ": "over 50", "hole_density_of_states_mass_mₑ": 22, "effective_density_of_valence_states_at_300_K_per_cm3": 2.6e+21, "distance_to_the_next_valence_band_of_its_spin_eV": 0.51}, "ground_state": {"method": "r²SCAN+U+rVV10", "program": "dft", "energy_above_hull_meV_per_atom": 148, "magnetic_order": "antiferromagnetic"}, "notes_on_the_results": {"notes": ["Holes: 63 mₑ at 6° from the normal to the ac plane, 130 at 36° from c and 1300 at 38° from the normal to the bc plane, with a harmonic mean of 120. Within the layers the mass runs from 66 mₑ at 7° from b to 280 at 6° from a, with a harmonic mean of 110. Their density-of-states mass, with all bands and valleys, is 22.0 mₑ. At the edge's own wavevector, the next band of its spin lies 0.88 eV lower. Among the states within 0.1 eV of the edge, that vertical distance falls to about 0.51 eV.", "HSE06 puts a band edge in another valley, so the masses may differ from these.", "The magnetic cell is twice as large as the crystal's primitive cell. That folds the bands, so the next band can be the same one, brought from another wavevector.", "The remaining notes are on the crystal's structure and ground state.", "The crystal's relaxation moved far from the starting structure.", "The lowest calculated mixture of competing phases rests on the fitted energy of Cr, with which that metal's compounds are usually off by 0.1 eV for each of its atoms, and seldom by over 0.3. Alloys and other metal-rich compounds of Cr are left out in r²SCAN+U+rVV10, and one of them might lower the mixture."], "on_the_method": {"known_error": "We have no test on magnets or on bands as narrow as its holes', whose masses depend strongly on the functional and the U, and whose real carriers often hop as small polarons."}}, "run_times": {"this_property": ["r²SCAN+U+rVV10 single point with band energies, 6 runs (26 atoms, 96 k-points, spin-polarised): from 30 s (bands at 2 k-points) to 84 s (bands at 320 k-points) on 16 vCPUs (AMD EPYC), summing to 5.8 min.", "BoltzTraP2, band interpolation and Boltzmann transport (26 atoms, 6 bands, 591 irreducible k-points): 6 s on 4 vCPUs (AMD EPYC).", "Together these used 93 vCPU-minutes."]}}